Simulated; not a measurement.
{"formula": "CuAu2Ga2", "space_group": "Cmc2_1", "property": "plasma frequency and Fermi velocity", "method": {"name": "r²SCAN", "program": "The DFT code and BoltzTraP2 26.3.1", "known_error": "In our tests on 28 metals, its plasma frequencies missed the measured ones by 13% in the median and were mostly too high, most of all in the magnets Fe and FeSn, at 1.7 and 2.6 times the measured."}, "notes": ["BoltzTraP2 interpolated the bands from 564 irreducible k-points. The sums over the Fermi surface are at 300 K, without spin–orbit coupling. The plasma frequency is Drude's, unscreened. All electrons are taken to have one mean free path λ, which isn't calculated. Correlations that make electrons heavier are left out."], "structure": {"cell": {"a": 4.228, "b": 13.877, "c": 5.473}, "sites": [["Cu", "4a", 0, 0.0395, 0], ["Au", "4a", 0, 0.1488, 0.4305], ["Au", "4a", 0, 0.3621, 0.3226], ["Ga", "4a", 0, 0.2283, 0.9806], ["Ga", "4a", 0, 0.449, 0.7883]], "relaxed_in": "r²SCAN", "starting_structure": "a calculated one from the Alexandria database"}, "values": {"plasma_frequency_eV": 5.68, "rms_fermi_velocity_1e5_m_per_s": 9.06, "resistivity_times_mean_free_path_1e-16_ohm_m2": 15.6, "lowest_plasma_frequency_eV": 4.04, "highest_plasma_frequency_eV": 7.36, "resistivity_times_mean_free_path_along_best_axis_1e-16_ohm_m2": 10.1, "resistivity_times_mean_free_path_along_worst_axis_1e-16_ohm_m2": 27.4}, "ground_state": {"method": "r²SCAN", "program": "dft", "energy_above_hull_meV_per_atom": 49, "magnetic_order": "none"}, "notes_on_the_results": {"notes": ["The plasma frequency is 7.36 eV along a, 5.12 along c and 4.04 along b, with a root mean square of 5.68. On their own k-mesh, these sums have 0.24 states per eV and atom at the Fermi level.", "The resistivity times λ is 10.1 × 10⁻¹⁶ Ω m² along a, 17.7 along c and 27.4 along b, with a harmonic mean of 15.6."]}, "run_times": {"this_property": ["r²SCAN single point with band energies, 5 runs (10 atoms, 270 k-points): from 13 s (bands at 99 k-points) to 38 s (bands at 564 k-points) on 16 vCPUs (AMD EPYC), summing to 2.0 min.", "BoltzTraP2, band interpolation and Boltzmann transport, 3 runs (10 atoms, 6 bands): from 10 s (99 irreducible k-points) to 12 s (564 irreducible k-points) on 4 vCPUs (Intel Xeon), summing to 34 s.", "Together these used 35 vCPU-minutes."]}}